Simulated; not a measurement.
{"formula": "Th4Fe13Sn5", "space_group": "P4/mbm", "property": "magnetic ground state among collinear orders", "method": {"name": "r²SCAN", "program": "dft", "known_error": "On metals of V to Ni other than oxides and halides in our tests, it told rightly whether a magnet has a net moment or is an antiferromagnet in 82 of 96, made strong magnets' net moments 14% too large on average, and gave moments to 13 of 22 that have no magnetic order. Its competing phases and elements may have used any of our builds. Put on one zero, their energies agreed within 0.13 meV per atom in nine of ten, but about one magnetic run in fifty ended in another state."}, "notes": ["The moments are spins alone, and a site's is that within a sphere whose radius is about 0.4 of its atom's shortest bond.", "A label such as Th1 counts that element's sites, in the structure's order.", "The values with spin–orbit coupling rest on a further run, with no atom moved and the spins started along c. All the others leave it out.", "Moments that are too large can reverse the polarisation's sign, as they do in iron.", "r²SCAN puts the magnetic metals Cr, Fe and Co too low in energy beside many of their compounds, so one that has been made can seem unstable, most of all where that element is among its competing phases.", "In our tests r²SCAN made most magnetic metals' net moments too large, a few by over half. A weak moment can be several times too large, and even a large one may not be real."], "caution": "Some of these results are doubtful; see the notes after them.", "values": {"magnetic_order": "ferromagnetic", "kind_of_order_is_decided_in_this_method": false, "net_moment_μB_per_formula_unit": 33.52, "magnetisation_T": 0.94, "site_moments_μB": {"Th1": -0.33, "Fe1": 2.71, "Fe2": 2.85, "Fe3": 2.95, "Fe4": 2.75, "Sn1": -0.09, "Sn2": -0.04}, "spin_polarisation_at_fermi_level_percent": -26, "with_spin_orbit": {"sizes_of_spin_moments_μB": {"Th": {"from": 0.01, "to": 0.32}, "Fe": {"from": 2.7, "to": 2.94}}, "net_spin_moment_μB_per_formula_unit": 33.39}, "without_it_on_the_same_k_points": {"sizes_of_spin_moments_μB": {"Th": {"from": 0.01, "to": 0.33}, "Fe": {"from": 2.69, "to": 2.94}}, "net_spin_moment_μB_per_formula_unit": 33.34}, "list_of_orders": [{"order": "parallel spins", "energy_meV_per_magnetic_atom": 0}, {"order": "spins opposed in none of the Fe1–Fe4 pairs at 2.44 Å, none of the Fe1–Fe2 pairs at 2.49 Å, none of the Fe3–Fe4 pairs at 2.54 Å and all of the Fe3–Fe3 pairs at 7.79 Å", "energy_meV_per_magnetic_atom": 2.2}, {"order": "spins opposed in all of the Fe1–Fe4 pairs at 2.44 Å, none of the Fe1–Fe2 pairs at 2.49 Å, none of the Fe3–Fe4 pairs at 2.54 Å and none of the Fe3–Fe3 pairs at 7.79 Å", "energy_meV_per_magnetic_atom": 236}]}, "structure": {"cell": {"a": 8.275, "c": 12.076}, "sites": [["Th", "4e", 0, 0, 0.2808], ["Th", "4g", 0.1556, 0.6556, 0], ["Fe", "2c", 0, 0.5, 0.5], ["Fe", "8j", 0.0666, 0.7938, 0.5], ["Fe", "8k", 0.1186, 0.6186, 0.3224], ["Fe", "8k", 0.322, 0.822, 0.3946], ["Sn", "2a", 0, 0, 0], ["Sn", "8k", 0.3522, 0.8522, 0.1814]], "relaxed_in": "r²SCAN", "starting_structure": "a calculated one from the Materials Project"}, "ground_state": {"method": "r²SCAN", "program": "dft", "energy_above_hull_meV_per_atom": 27}, "notes_on_the_results": {"notes": ["By their coarse meshes of k-points, the list's energies can be several meV off.", "The polarisation is averaged over about 0.1 eV, and is negative since it favours the minority spin.", "The magnetic order is undecided, since the lowest states are too close to rank with confidence. One of them has opposed spins and no net moment, and the values are for another. The opposed moments on Th are too small to count in the order's name, and over 0.5 μB they would make it ferrimagnetic.", "This is the lowest state found from 25 collinear starts. The list's distances and energies, per Fe, are from rougher runs with fewer k-points, on the structure relaxed from parallel spins. With the full k-points, and relaxed only where that promised a gain, the best other state lies 2.8 meV per Fe higher. The list leaves out further states, from +240 up."]}}